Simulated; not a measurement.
{"formula": "Cd2PdBr8", "space_group": "C2/m", "property": "band gap", "method": {"name": "HSE06, without phonons or spin–orbit coupling, but for the values that name the coupling", "program": "dft", "known_error": "In our tests on nine compounds of Pd, Pt or Ir without moments, none an oxide, fluoride or chloride, HSE06 missed the measured gap by 0.3 eV on average, either way."}, "notes": ["HSE06's band edges were sought on its k-mesh, at points where the ground state's bands lie at or near their edges, and where its own levels pointed to a narrower gap. So a place that symmetry doesn't fix is usually taken from those bands, and is only rough.", "The change that spin–orbit coupling makes to the gap is from HSE06 made self-consistent with it.", "Coordinates of k are in the reciprocal axes of the conventional cell."], "structure": {"cell": {"a": 13.833, "b": 7.104, "c": 6.739, "beta": 93.78}, "sites": [["Cd", "4i", 0.1542, 0, 0.4877], ["Pd", "2a", 0, 0, 0], ["Br", "4i", 0.1662, 0, 0.8767], ["Br", "4i", 0.3297, 0, 0.3909], ["Br", "8j", 0.0558, 0.2461, 0.2458]], "relaxed_in": "r²SCAN+rVV10", "starting_structure": "a calculated one from the Alexandria database"}, "values": {"band_gap_eV": 1.63, "gap_type": "indirect", "valence_top_at": "Γ", "conduction_bottom_at": "zone-boundary point k = (1, 0, 0)", "least_direct_gap_eV": 1.74, "least_direct_gap_at": "near k = (0.5, 0, −0.19)", "band_gap_with_spin_orbit_eV": 1.49, "least_direct_gap_with_spin_orbit_eV": 1.63}, "ground_state": {"method": "r²SCAN+rVV10", "program": "dft", "energy_above_hull_meV_per_atom": 74, "band_gap_eV": 1.09, "magnetic_order": "none"}, "run_times": {"this_property": ["HSE06 single point with band energies, 2 runs (11 atoms): 12 s (18 k-points, bands at 9 k-points) and 40 s (48 k-points, bands at 8 k-points) on 16 vCPUs.", "r²SCAN+SOC single point with band energies (11 atoms, 24 k-points, with a search for the band edges over many further k-points): 11 s on 16 vCPUs (Intel Xeon).", "HSE06+SOC single point with band energies (11 atoms, 18 k-points, bands at 3 k-points): 57 s on 16 vCPUs (AMD EPYC).", "r²SCAN single point, 2 runs (11 atoms): 8 s (36 k-points) and 30 s (135 k-points) on 4 vCPUs (Intel Xeon).", "r²SCAN single point with band energies (11 atoms, 36 k-points, bands at 79 k-points): 5 s on 16 vCPUs (AMD EPYC).", "r²SCAN single point with band energies, 2 runs (11 atoms, 36 k-points): 15 s (bands at 10 k-points) and 21 s (bands at 45 k-points) on 4 vCPUs (Intel Xeon).", "Together these used 38 vCPU-minutes."]}}